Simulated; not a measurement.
{"formula": "NiPt5Ag2", "space_group": "I4/mmm", "property": "magnetic ground state among collinear orders", "method": {"name": "r²SCAN", "program": "dft", "known_error": "On metals of V to Ni other than oxides and halides in our tests, it told rightly whether a magnet has a net moment or is an antiferromagnet in 82 of 96, made strong magnets' net moments 14% too large on average, and gave moments to 13 of 22 that have no magnetic order. Its competing phases and elements may have used any of our builds. Put on one zero, their energies agreed within 0.13 meV per atom in nine of ten, but about one magnetic run in fifty ended in another state."}, "notes": ["The moments are spins alone, and a site's is that within a sphere whose radius is about 0.4 of its atom's shortest bond.", "A label such as Pt1 counts that element's sites, in the structure's order.", "The values with spin–orbit coupling rest on a further run, with no atom moved and the spins started along c. All the others leave it out.", "Moments that are too large can reverse the polarisation's sign, as they do in iron.", "In our tests r²SCAN made most magnetic metals' net moments too large, a few by over half. A weak moment can be several times too large, and even a large one may not be real."], "caution": "Some of these results are doubtful; see the notes after them.", "structure": {"cell": {"a": 3.901, "c": 16.03}, "sites": [["Ni", "2a", 0, 0, 0], ["Pt", "2b", 0, 0, 0.5], ["Pt", "8g", 0, 0.5, 0.1164], ["Ag", "4e", 0, 0, 0.2502]], "relaxed_in": "r²SCAN", "starting_structure": "a calculated one from the Alexandria database"}, "values": {"magnetic_order": "ferromagnetic", "kind_of_order_is_decided_in_this_method": true, "net_moment_μB_per_formula_unit": 2.03, "magnetisation_T": 0.19, "site_moments_μB": {"Ni": 1.08, "Pt1": 0.28, "Pt2": 0.2}, "spin_polarisation_at_fermi_level_percent": -6, "with_spin_orbit": {"sizes_of_spin_moments_μB": {"Ni": 1.02, "Pt": 0.17}, "net_spin_moment_μB_per_formula_unit": 1.76}, "without_it_on_the_same_k_points": {"sizes_of_spin_moments_μB": {"Ni": 1.05, "Pt": 0.2}, "net_spin_moment_μB_per_formula_unit": 1.93}, "list_of_orders": [{"order": "parallel spins", "energy_meV_per_magnetic_atom": 0}, {"order": "spins opposed in none of the Ni–Ni pairs at 3.90 Å and half at 8.48 Å", "energy_meV_per_magnetic_atom": 10.1}, {"order": "spins opposed in none of the Ni–Ni pairs at 3.90 Å and all at 8.48 Å", "energy_meV_per_magnetic_atom": 15.6}, {"order": "spins opposed in all of the Ni–Ni pairs at 3.90 Å and half at 8.48 Å", "energy_meV_per_magnetic_atom": 19.8}]}, "ground_state": {"method": "r²SCAN", "program": "dft", "energy_above_hull_meV_per_atom": 57}, "notes_on_the_results": {"notes": ["By their coarse meshes of k-points, the list's energies can be several meV off.", "The polarisation is averaged over about 0.1 eV, and is negative since it favours the minority spin.", "This is the lowest state found from seven collinear starts. The list's distances and energies, per Ni, are from rougher runs with fewer k-points, on the structure relaxed from parallel spins. With the full k-points, and relaxed only where that promised a gain, the best other state of short period (spins opposed in none of the pairs at 3.90 Å and all at 8.48 Å) lies 11.1 meV per Ni higher. An order that turns over less often, as with two layers up and two down, or unevenly, as with one spin in four, lies closer to parallel spins, at +5.5 meV per Ni with the full k-points, but isn't counted as the best other state. The list leaves out further states, from +45 up."]}}